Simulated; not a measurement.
{"material": "Ni₃In₇ with Sb on 7 of 14 In sites", "family": "alloyed compounds of solder joints and wire bonds", "design": {"compound": "Ni3In7", "pad_additive": "none", "pad_percent": 20, "solder_additive": "Sb", "solder_percent": 50}, "formula": "Ni6In7Sb7", "started_from": "a structure of the plain compound from a list of calculated crystals, copied from a like compound's, which a learned potential may have relaxed", "space_group_of_that_start": "Im-3m", "method": "r²SCAN, at 0 K, with the cell and atoms relaxed and without spin–orbit coupling", "check_against_measurements": {"summary": "For plain compounds the change of volume passed its check against diffraction, where differences between two missed by 1.6 percentage points (root mean square, 106 crystals), or 2.1 for those of Fe and Co (19). So did an additive's effect on it in alloys without Fe or Co, missing by 0.8 in 10 series. The heat was compared with calorimetry on 52 crystals, and on 11 additions, whose effects it missed by 3.7 kJ for each mole of atoms, against a bar of 2.5, and the energy above rivals is unchecked.", "properties": {"change of volume": {"bar": "missed, with an error in an additive's effect of 1.01 percentage points in alloys with Fe or Co, the only ones that missed, against a bar of 1 and 1.7 for predicting no change", "least_change_taken_as_resolved": "2.2 percentage points"}, "heat of reaction": {"bar": "missed, with an error in a change of 11 kJ for each mole of atoms, against a bar of 8 and 27 for predicting no change", "least_change_taken_as_resolved": "11.1 kJ/mol of atoms"}}}, "warnings": "The compound is in the lowest of the ordered structures that were tried, which isn't always the one that is known, and it may form only when hot or under pressure. Most measured compounds of Cu, Ni, Fe and Co give out more heat than is calculated, so a positive heat needn't mean that one doesn't form. The rivals are the elements and a list of binary compounds, calculated in the same way, with no solid solutions or ternary compounds. Phonons aren't tested.", "volume_change_on_forming_from_the_solid_elements_percent": -13.29, "heat_of_formation_kJ_per_mole_of_atoms": -3.79, "energy_above_its_rivals_kJ_per_mole_of_atoms": 19.69, "rivals_lowest_mixture_by_shares_of_the_atoms": {"InSb": 0.34, "Ni2In3": 0.3, "NiSb": 0.36}, "largest_move_of_an_atom_on_relaxing_angstrom": 0.21, "largest_strain_of_the_cells_shape_percent": 2.3, "passes_the_test_of_stability": false, "test_of_stability": "On relaxing, no atom moves by over 0.6 Å and the cell's shape strains by at most 12%. The crystal also lies at most 5 kJ for each mole of atoms above its rivals, or, if the compound without additives already lies above its own rivals, at most 5 kJ more than that.", "volume_cubic_angstrom_per_atom": 20.299, "density_g_per_cm3": 8.214, "structure_before_relaxing": {"cell_angstrom": [[6.5698, -4.6456, 0.0], [6.5698, 4.6456, 0.0], [-6.5698, 0.0, 6.5698]], "symbols": ["In", "In", "Sb", "In", "Sb", "Sb", "In", "Sb", "Sb", "In", "Sb", "In", "In", "Sb", "Ni", "Ni", "Ni", "Ni", "Ni", "Ni"], "fractional_positions": [[0.25, 0.75, 0.5], [0.32338, -0.0, 0.0], [0.67662, -0.0, 0.0], [0.75, 0.75, 0.25], [0.5, 0.5, 0.25], [0.32338, 0.0, 0.32338], [-0.0, 0.32338, 0.32338], [-0.0, 0.32338, -0.0], [0.5, 0.5, 0.75], [0.67662, 0.0, 0.67662], [0.0, 0.67662, 0.67662], [0.25, 0.25, 0.75], [0.0, 0.67662, -0.0], [0.75, 0.25, 0.5], [0.34711, 0.65289, 0.0], [-0.0, 0.0, 0.34711], [0.65289, 0.34711, 0.0], [0.65289, 0.65289, 0.65289], [0.34711, 0.34711, 0.34711], [-0.0, 0.0, 0.65289]]}, "structure_after_relaxing": {"cell_angstrom": [[6.6149, -4.6562, 0.1416], [6.6149, 4.6562, 0.1416], [-6.4736, 0.0, 6.4519]], "symbols": ["In", "In", "Sb", "In", "Sb", "Sb", "In", "Sb", "Sb", "In", "Sb", "In", "In", "Sb", "Ni", "Ni", "Ni", "Ni", "Ni", "Ni"], "fractional_positions": [[0.24988, 0.75012, 0.5], [0.34221, 0.0002, 0.0013], [0.68062, -0.01082, -0.02002], [0.74999, 0.75043, 0.24565], [0.50354, 0.50527, 0.25123], [0.30227, -0.00637, 0.31018], [-0.01348, 0.33349, 0.34107], [0.01082, 0.31938, 0.02002], [0.49473, 0.49646, 0.74877], [0.66651, 0.01348, 0.65893], [0.00637, 0.69773, 0.68982], [0.24957, 0.25001, 0.75435], [-0.0002, 0.65779, -0.0013], [0.75112, 0.24888, 0.5], [0.33917, 0.66083, 0.0], [-0.01009, 0.00011, 0.33539], [0.66183, 0.33817, 0.0], [0.66851, 0.65328, 0.65654], [0.34672, 0.33149, 0.34346], [-0.00011, 0.01009, 0.66461]]}, "additives_sites": "One ordered arrangement, the lowest that the learned potential PET-MAD found on relaxing candidates. It also gave the starting volume.", "unused_percentage": "Where the design's additive is \"none\", nothing is added, and the percentage beside it has no effect.", "run_times": ["search of arrangements with the learned potential PET-MAD (20 atoms): 72 s on 16 vCPUs (AMD EPYC).", "r²SCAN relaxation of the cell, 2 runs (20 atoms): 412 to 1,752 s each on 16 vCPUs (AMD EPYC, Intel Xeon).", "r²SCAN bands in the DFT code (20 atoms): 151 s on 16 vCPUs (Intel Xeon)."]}